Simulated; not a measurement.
{"formula": "Tl3Y3NpSe8", "space_group": "R-3m", "property": "magnetic ordering temperature, exchange couplings and magnons", "method": {"name": "r²SCAN linear response, with a classical Monte Carlo", "program": "The DFT code and UppASD 6.0.2", "known_error": "Our tests had too few crystals with such spins to give its error."}, "notes": ["These values belong to the calculated collinear order, which may well not be the real one, and another order would have others.", "The spins are turned slightly, with all the electrons free to relax, and the energy is mapped on E = −Σ J e·e over pairs of unit vectors, so a positive J favours parallel spins.", "The response is on a k-mesh of 32 points, with 312 empty bands and a smearing of 0.05 eV.", "The Curie–Weiss temperature is much rougher than an ordering temperature, and can have the wrong sign where couplings compete.", "With the same couplings, quantum spins S would have mean-field and Curie–Weiss temperatures (S + 1)/S times as large as these classical ones.", "The remaining notes are on the crystal's structure and ground state.", "A partly filled 5f shell has several states in r²SCAN, and a calculation can end in one that is up to 0.1 eV per atom above the lowest, with another gap and another ranking of the magnetic orders.", "The ground state's moments on neptunium are the spins alone, without the orbital moments that spin–orbit coupling brings. The real moments on neptunium, and their order, may be quite different, or they may vanish.", "r²SCAN puts the filled 5f levels of neptunium too high and the empty ones too low, so the real gap may be much wider than r²SCAN's.", "r²SCAN+rVV10 can choose the wrong magnetic order, or give one to a crystal that really has none."], "caution": "Some of these results are doubtful; see the notes after them.", "structure": {"cell": {"a": 8.257, "c": 23.115}, "sites": [["Tl", "9d", 0.5, 0, 0.5], ["Y", "9e", 0.5, 0, 0], ["Np", "3a", 0, 0, 0], ["Se", "6c", 0, 0, 0.2648], ["Se", "18h", 0.165, 0.835, 0.0681]], "relaxed_in": "r²SCAN+rVV10", "starting_structure": "a calculated one from the Alexandria database"}, "values": {"neel_temperature_K": null}, "ground_state": {"method": "r²SCAN+rVV10", "program": "dft", "energy_above_hull_meV_per_atom": 22, "magnetic_order": "antiferromagnetic", "kind_of_order_is_decided_in_this_method": false}, "notes_on_the_results": {"notes": ["Because of the f moments of Np, none of the figures below is given as a value.", "In this calculation it is an insulator. Its spins are Np 3.00 μB, with what they induce around them. Spin–orbit coupling is left out, and the functional describes the f moments of Np badly, so what follows may be far from the truth.", "The chief couplings in meV, each with the first atom's number of such neighbours and how their spins lie: Np–Np −0.35 (6 at 8.26 Å, 67% opposed), −0.02 (6 at 9.06 Å, 33% opposed).", "All of one atom's couplings add up to: Np +0.64 meV. In such a sum each counts as positive where it favours this order. The model fades them out between 7 and 14 Å, and each sum is of the faded ones, though the chief couplings are given whole. Pairs that the crystal's symmetry relates have different couplings in this order, which no Heisenberg model on a rigid lattice would give. The couplings are therefore averaged, and then add up to: Np +0.62 meV. In the model, parallel spins lie 1.3 meV per spin above this order, with the structure held.", "Cooled in UppASD, the model ends in a spiral or canted state, 0.17 meV per spin below this order. That gain is 35.5% of the cooled state's energy. In that state the Np–Np pairs at 8.26 Å that are parallel in this order have a mean cosine of −0.50, and the Np–Np pairs at 8.26 Å that are opposed in this order have a mean cosine of −0.50. That is for the averaged couplings. With those that were calculated, a small turn lowers this order's energy markedly, so a canted state or another order may lie lower.", "In a classical Monte Carlo (UppASD) the cooled state orders at 1.1 K, against 3.7 K in mean field. That state isn't the collinear order that was calculated. Couplings from small turns may not hold so far from the calculated order, so they suggest only that turning some spins would lower it. In one direction its order has next to no stiffness, since its layers or chains are hardly coupled or since couplings cancel, and a lone layer or chain of such spins never quite orders. So the Monte Carlo's figure is only an estimate: the temperature at which the order spreads across the finite sample that was simulated, or across one of its layers. Whether and where the real crystal orders would depend on its anisotropy and on quantum fluctuations, which are left out. The Curie–Weiss temperature is −7.7 K for these classical spins.", "In our tests this response put near neighbours' couplings up to about 4 meV too far in favour of the order that it started from. With couplings as weak as these, that can decide whether the order is stable, and raise its temperature and its magnons' energies and speeds.", "The remaining notes are on the crystal's structure and ground state.", "The magnetic order is undecided, since the states that were compared may fill their orbitals differently.", "The ground state's band edges weren't searched for again with spin–orbit coupling, so its gap with that may be too wide."]}, "run_times": {"this_property": ["r²SCAN single point (30 atoms, 24 k-points, spin-polarised, light settings): 1.7 min on 16 vCPUs (Intel Xeon).", "r²SCAN single point with exchange couplings (30 atoms, 32 k-points, spin-polarised): 13 min on 32 vCPUs (Intel Xeon).", "UppASD, classical Heisenberg Monte Carlo temperature scan with the model's ground state (2 spins and 18 couplings per cell, supercells of some thousands of spins): 88 s on 16 vCPUs (AMD EPYC).", "Together these used 7.9 vCPU-hours."]}}